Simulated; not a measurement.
{"formula": "Ag3Cl2F3", "space_group": "Cm", "property": "Bader charges", "method": {"name": "r²SCAN, with Bader's analysis of the density", "program": "our DFT code", "known_error": "In our tests on over 100 crystals, our DFT code's and VASP's mean charges of an element differed by 0.01 e in the median, and by about 0.3 e at most, in perchlorates, where our DFT code's match a calculation with all the electrons."}, "notes": ["Sites are numbered by element in the order of the structure's list, and are given only where an element's atoms differ by 0.05 e or more.", "A Bader charge is not an oxidation state: in a salt it's usually smaller, and in an alloy it also counts how the atoms share the space.", "Our own script averages the atoms' charges, and gives any maximum of the density on a bond between two like atoms of a non-metal or metalloid to those atoms.", "Electrons between the atoms, as in an electride, count as an atom's unless the density has a maximum there.", "The remaining notes are on the crystal's structure and ground state.", "Without a U, r²SCAN can turn an insulating oxide or halide with moments into a metal.", "r²SCAN can give a metal moments that are too large, or that the real one lacks, and can choose the wrong order."], "caution": "The crystal's structure or ground state is in some doubt; see the notes after the results.", "structure": {"cell": {"a": 11.38, "b": 5.025, "c": 11.157, "beta": 93.63}, "sites": [["Ag", "2a", 0, 0, 0], ["Ag", "2a", -0.0025, 0, 0.6537], ["Ag", "2a", 0.0693, 0, 0.3376], ["Ag", "2a", 0.6616, 0, 0.8467], ["Ag", "2a", 0.7008, 0, 0.5321], ["Ag", "2a", 0.7371, 0, 0.1847], ["Cl", "2a", 0.2336, 0, 0.1948], ["Cl", "2a", 0.511, 0, 0.9971], ["Cl", "2a", 0.517, 0, 0.6624], ["Cl", "2a", 0.8937, 0, 0.4453], ["F", "2a", 0.0845, 0, 0.8334], ["F", "2a", 0.1641, 0, 0.5028], ["F", "2a", 0.6328, 0, 0.3427], ["F", "2a", 0.7885, 0, 0.7154], ["F", "2a", 0.7868, 0, 0.9953], ["F", "2a", 0.9567, 0, 0.1854]], "relaxed_in": "r²SCAN", "starting_structure": "a calculated one from the Alexandria database"}, "values": {"mean_charges_e": {"Ag": 0.97, "Cl": -0.43, "F": -0.68}, "charges_of_unlike_sites_e": {"Ag1": 0.95, "Ag2": 0.88, "Ag3": 1.07, "Ag4": 1.04, "Ag5": 0.94, "Ag6": 0.94}, "mean_basin_volumes_Å3": {"Ag": 17.6, "Cl": 26.8, "F": 15.0}}, "ground_state": {"method": "r²SCAN", "program": "our DFT code", "energy_above_hull_meV_per_atom": 39, "magnetic_order": "ferrimagnetic", "kind_of_order_is_decided_in_this_method": false}, "notes_on_the_results": {"notes": ["The basins leave out 5% of the cell, where the density is under 0.001 electrons per bohr³.", "The remaining notes are on the crystal's structure and ground state.", "The magnetic order is undecided, since the lowest states are too close to rank with confidence."]}, "run_times": {"this_property": ["Our DFT code, r²SCAN single point with Bader charges (16 atoms, 300 k-points, spin-polarised): 4.3 min on 16 vCPUs (Intel Xeon)."]}}